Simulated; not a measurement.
{"formula": "NaNdO2", "space_group": "I4_1/amd", "property": "dielectric response", "method": {"name": "r²SCAN perturbation theory, at 0 K", "program": "our DFT code", "known_error": "In our tests against measurements, in r²SCAN, electronic permittivities of main-group and closed-shell compounds were typically 4% too high (65 crystals), and static ones under 20 were 4% off (85, mostly measured at room temperature); in oxides with 4f in the core, three electronic ones were within 7% and four static ones under 30 were 1 to 22% off."}, "notes": ["The indices and the reflectance, at normal incidence, hold well below the gap and above the vibrations, and the polarisability is by Clausius and Mossotti's relation. A single permittivity is a mean over directions, and the single index and the reflectance follow from the mean electronic permittivity. The principal indices are listed lowest first, and the birefringence is their spread.", "Tensors have x along a and y in the plane of a and b, and a Born tensor is that of the atom at its site's listed position, with a row for each direction of the field.", "The listed frequencies are harmonic, at Γ and transverse, with each degenerate set given once. Stability away from Γ wasn't calculated.", "The remaining notes are on the crystal's structure and ground state.", "Nd is calculated as trivalent, with its 4f electrons held in the core, so their moment and levels are left out. Its PAW file is pslibrary's, regenerated with an added f projector that was set by agreement with VASP.", "The gap in r²SCAN is usually too narrow, but the 4f levels that are left out, above all Pr's and Tb's, can really lie inside a wide gap, and make the real one narrower still."], "caution": "The crystal's structure or ground state is in some doubt; see the notes after the results.", "structure": {"origin_choice": 2, "cell": {"a": 4.748, "c": 10.958}, "sites": [["Na", "4a", 0, 0.75, 0.125], ["Nd", "4b", 0, 0.25, 0.375], ["O", "8e", 0, 0.25, 0.1552]], "relaxed_in": "r²SCAN", "starting_structure": "a calculated one from the Materials Project"}, "values": {"static_permittivity": 18.7, "electronic_permittivity": 3.66, "ionic_permittivity": 15.1, "refractive_index": 1.91, "principal_refractive_indices": [1.907, 1.907, 1.922], "birefringence": 0.015, "reflectance_below_the_gap": 0.098, "electronic_polarisability_Å3_per_formula_unit": 6.92, "static_permittivity_tensor": [[13.8, 0, 0], [0, 13.8, 0], [0, 0, 28.6]], "electronic_permittivity_tensor": [[3.64, 0, 0], [0, 3.64, 0], [0, 0, 3.7]], "born_charges_e": [{"site": "Na", "mean": 1.04, "tensor": [[1.03, 0, 0], [0, 1.03, 0], [0, 0, 1.07]]}, {"site": "Nd", "mean": 3.88, "tensor": [[3.93, 0, 0], [0, 3.93, 0], [0, 0, 3.77]]}, {"site": "O", "mean": -2.46, "tensor": [[-3.54, 0, 0], [0, -1.42, 0], [0, 0, -2.42]]}], "infrared_active_frequencies_cm-1": [78, 220, 264, 275, 344], "permittivity_that_each_adds": [5.4, 0.86, 2.89, 4.16, 1.76], "other_optical_frequencies_cm-1": [89, 115, 195, 209, 268, 370, 376, 387, 391], "highest_polar_longitudinal_frequency_cm-1": 570}, "ground_state": {"method": "r²SCAN", "program": "our DFT code", "energy_above_hull_meV_per_atom": 0, "magnetic_order_without_4f_moments": "none"}, "notes_on_the_results": {"notes": ["Of the 15.1 that the ions add to the mean permittivity, 5.40 comes from the vibration at 78 cm⁻¹ (kinetic energy 87% Na), 4.16 from that at 275 cm⁻¹ (67% O and 31% Na) and 2.89 from that at 264 cm⁻¹ (77% O and 21% Nd). The polar vibrations' mean frequency, weighted by what each adds and taken over inverse squares, is 121 cm⁻¹.", "The lowest optical vibration's kinetic energy is 87% Na, and the highest one's 100% O.", "The structure's symmetry forbids piezoelectricity.", "The remaining notes are on the crystal's structure and ground state.", "Learned potentials relaxed some other structures of this formula and put them higher, and DFT didn't calculate them, so one may still be lower."]}, "run_times": {"this_property": ["Our DFT code, r²SCAN DFPT Γ-point phonons, permittivity and Born charges with their ground state (8 atoms, 75 k-points, 144-point k-mesh for the field's response in a reduced basis, 384-point k-mesh for the sum of the electric susceptibility): 2.5 min on 4 vCPUs (Intel Xeon 6975P-C)."]}}